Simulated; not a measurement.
{"formula": "AgP4N7", "space_group": "Pmn2_1", "property": "relaxed structure and formation energy", "method": {"name": "r²SCAN", "program": "dft", "known_error": "On compounds other than oxides and halides in our tests, it missed measured formation enthalpies by 0.06 eV per atom and volumes by 1.6% on average. Its competing phases and elements may have used any of our builds. Put on one zero, their energies agreed within 0.13 meV per atom in nine of ten, but about one magnetic run in fifty ended in another state."}, "notes": ["A learned potential took the relaxation's first steps, and DFT finished it. No distortion of lower symmetry was looked for, except any that an order of spins or orbitals brings, so the crystal may be unstable against one.", "The hull is built from a list of measured and predicted phases of these elements, in the same method. Most of those were relaxed by a learned potential and then loosely by DFT, which in a few left the potential's cell as it was.", "In our tests the cohesive energies of 22 transition metals missed by 0.4 eV per atom on average, and a compound carries its elements' errors in proportion.", "A label such as P1 counts that element's sites, in the structure's order.", "The formation energy is relative to fcc Ag, black P (measured enthalpies usually start from red P or else from white P, which lies higher) and N₂ molecules.", "Our list of phases has no other structure of this formula, so none was compared.", "The gap in r²SCAN is typically 20 to 30% too narrow, by our tests."], "values": {"formation_energy_eV_per_atom": -0.339, "energy_above_hull_meV_per_atom": 36, "cohesive_energy_eV_per_atom": 4.5, "band_gap_eV": 3.57, "gap_is_direct": true, "least_direct_gap_eV": 3.57, "density_g_per_cm3": 3.99, "volume_Å3_per_atom": 11.45, "magnetic_order": "none", "dimensions_of_bonding": 3, "is_polar": true, "nearest_neighbours_Å": {"P–N": 1.58, "Ag–N": 2.42}, "neighbours": {"Ag": "5 N (1 at 2.42, 2 at 2.57 and 2 at 2.81 Å) [2 more N at 3.20 Å]", "P1 and P2": "4 N at 1.58 to 1.74 Å", "N1 and N3": "2 P at 1.58 to 1.60 Å (128 to 131° apart) and 1 Ag at 2.42 to 2.57 Å", "N2": "2 P at 1.58 and 1.60 Å (124° apart) and 1 Ag at 2.81 Å", "N4": "3 P (1 at 1.70, 1 at 1.71 and 1 at 1.74 Å)"}, "lowest_mixture_of_other_formulas": [{"formula": "P3N5", "space_group": "C2/c", "share_of_atoms": 0.889, "formation_energy_eV_per_atom": -0.421, "structure_is_from": "the Materials Project"}, {"formula": "Ag", "share_of_atoms": 0.083}, {"formula": "N2", "space_group": "Pa-3", "share_of_atoms": 0.028, "formation_energy_eV_per_atom": -0.016, "structure_is_from": "the Materials Project"}], "energy_above_that_mixture_meV_per_atom": 36}, "structure": {"cell": {"a": 12.067, "b": 4.918, "c": 4.631}, "sites": [["Ag", "2a", 0, 0.1547, 0], ["P", "4b", 0.1181, 0.6698, 0.4258], ["P", "4b", 0.2484, 0.8224, 0.8999], ["N", "2a", 0, 0.7578, 0.31], ["N", "4b", 0.1335, 0.7461, 0.7592], ["N", "4b", 0.1448, 0.3593, 0.3454], ["N", "4b", 0.2171, 0.8707, 0.2564]], "relaxed_in": "r²SCAN", "before_relaxation": {"source": "a calculated one from the Alexandria database", "space_group": "Pmn2_1", "cell": {"a": 12.186, "b": 4.965, "c": 4.668}, "sites": [["Ag", "2a", 0, 0.1548, 0], ["P", "4b", 0.1185, 0.67, 0.4079], ["P", "4b", 0.2484, 0.8231, 0.8808], ["N", "2a", 0, 0.7535, 0.2929], ["N", "4b", 0.1338, 0.7491, 0.7396], ["N", "4b", 0.1456, 0.3604, 0.3281], ["N", "4b", 0.2162, 0.8717, 0.237]]}}, "notes_on_the_results": {"notes": ["Through its 5 N, Ag shares corners with 10 P. Through its 4 N, P1 shares corners with 3 Ag and 5 P (P–N–P 120 to 131°). Through its 4 N, P2 shares corners with 2 Ag and 6 P (P–N–P 117 to 131°).", "No moments survive from a start with parallel spins.", "The band gap is direct, at Γ."]}, "run_times": {"relaxation_and_ground_state": ["The learned potential PET-MAD, first guess at the structure, which DFT may not use (24 atoms): 16 s on 4 vCPUs (AMD EPYC).", "r²SCAN single point, 2 runs (24 atoms): 25 s (32 k-points, spin-polarised) and 29 s (128 k-points) on 4 vCPUs (AMD EPYC).", "r²SCAN relaxation (24 atoms, 32 k-points, 7 steps): 13 s on 16 vCPUs (AMD EPYC).", "r²SCAN single point with band energies (24 atoms, 32 k-points, bands at 69 k-points): 16 s on 16 vCPUs (AMD EPYC).", "r²SCAN single point with band energies (24 atoms, 32 k-points, bands at 9 k-points): 16 s on 4 vCPUs (AMD EPYC).", "Together these used 13 vCPU-minutes."]}}